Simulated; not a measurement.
{"formula": "FeSi", "space_group": "C2/m", "property": "orbital make-up of the electronic states", "method": {"name": "r²SCAN, with Löwdin's projections of the states", "program": "our DFT code", "known_error": "In our tests on 61 crystals, our DFT code and VASP agreed within 0.05 eV on a centre and 1 point on a share nine times in ten, but another choice of orbitals often changes a share by 10 to 60% of itself, and typically moves a centre by 0.1 eV, or by 0.3 for an early metal's d and 0.7 for a metal's p."}, "notes": ["Our DFT code projects the states on free atoms' orbitals, made orthogonal by Löwdin's method, and our own script averages over energy, so counts and shares are approximate.", "A shell's centre is the mean energy of the middle 80% of its filled states, over all its element's atoms, and its marks are the means around their 10% and 90% points. Its count includes its share of the bonds, so a formally empty shell has one too.", "Energies are from the Fermi level, and states are counted down to −12 eV, or −17 for Si 3p. A shell may have gaps between its marks, so its centre is a mean and needn't be a level. Weight in a distant band can pull a mark far out, and the centre too.", "Densities of states are of both spins, and are converged to about 5%, except beside narrow peaks and in dips. Those at the Fermi level are averaged over about 0.1 eV, so beside a steep edge they take in its tail.", "The rest of the states lies in shells that aren't named, such as most elements' outer s, or in no orbital, as between the atoms. Most metals' empty p shells aren't projected on, so their neighbours' counts and shares take in part of that weight.", "The remaining notes are on the crystal's structure and ground state.", "r²SCAN puts the magnetic metals Cr, Fe and Co too low in energy beside many of their compounds, so one that has been made can seem unstable, most of all where that element is among its competing phases.", "r²SCAN can give a metal moments that are too large, or that the real one lacks, and can choose the wrong order."], "values": {"filled_shells": {"Fe 3d": {"electrons_per_atom": 7.0, "centre_eV": -2.25, "lower_mark_eV": -4.9, "upper_mark_eV": -0.6}, "Si 3p": {"electrons_per_atom": 2.9, "centre_eV": -5.05, "lower_mark_eV": -9.8, "upper_mark_eV": -1.4}}, "states_at_the_fermi_level_per_eV_per_atom": 0.33, "mean_states_per_eV_per_atom_in_ranges_from_the_fermi_level": {"−1.5 to 0 eV": 0.92, "−0.3 to 0 eV": 0.63, "0 to 0.3 eV": 0.22, "0 to 1.5 eV": 0.41}, "shares_at_the_fermi_level_percent": {"Fe 3d": 83, "Si 3p": 9, "the rest": 8}, "states_at_the_fermi_level_per_eV_per_atom_of_its_element": {"Fe 3d": 0.55, "Si 3p": 0.063}}, "structure": {"cell": {"a": 8.219, "b": 2.847, "c": 3.935, "beta": 106.38}, "sites": [["Fe", "4i", 0.1205, 0, 0.3192], ["Si", "4i", 0.38, 0, 0.1722]], "relaxed_in": "r²SCAN", "starting_structure": "a calculated one from the Alexandria database"}, "ground_state": {"method": "r²SCAN", "program": "our DFT code", "energy_above_hull_meV_per_atom": 89, "magnetic_order": "antiferromagnetic"}, "notes_on_the_results": {"notes": ["Within 1.5 eV of the Fermi level the density of states, per eV and atom and averaged over about 0.1 eV, is highest (1.52) at −1.45 eV. It stays above half of that from −2.23 to −0.48 eV, which reaches beyond those 1.5 eV. Within 1.5 eV of the Fermi level it is lowest (0.20) at +0.15 eV.", "The remaining notes are on the crystal's structure and ground state.", "The crystal lies 89 meV per atom above another structure of this formula, one from the Materials Project in space group P2_13."]}, "run_times": {"this_property": ["Our DFT code, r²SCAN single point with density of states (8 atoms, 845 k-points, 5,184-point k-mesh for the density of states, spin-polarised): 27 s on 16 vCPUs (AMD EPYC)."]}}